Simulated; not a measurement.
{"formula": "Ca2Sb", "space_group": "I4/mmm", "property": "point defect", "of": {"defect": "Sn on Sb's site"}, "method": {"name": "HSE06 supercell at one k-point, with the atoms held where r²SCAN+rVV10 left them after a search in PBEsol, and corrected for its size", "program": "VASP 6.6.1, with our DFT code for the band gap and the permittivities, and pydefect 0.10.1 for the correction", "known_error": "Only two deep acceptors' levels were checked, which were 0.06 and 0.13 eV deeper than measured; those tests had no host whose gap r²SCAN closes."}, "notes": ["Charges from +1 to −1 were calculated, in a supercell of 48 atoms whose images lie 9.5 Å apart. There, at one mean-value k-point, away from Γ, VASP relaxed eight defect structures with PBEsol, and then, with r²SCAN+rVV10, the best at each charge that the defect held. A relaxation stops, often at its first step in the second functional, once it is predicted to gain under 4 meV more in the first or 8 meV in the second, and that gain is counted. One that runs out of steps may have up to 50 meV left. The size correction (after Kumagai and Oba) uses a static permittivity of 17 to 20 by axis, from our DFT code's perturbation theory with r²SCAN. That functional gives this crystal a direct gap of only 0.19 eV, so the permittivity is a rough one, from a coarse k-mesh that avoids the points of high symmetry.", "Only the nearest neighbours are listed, so longer bonds may be left out."], "caution": "Some of these results are doubtful; see the notes after them.", "values": {"host_band_gap_eV": 0.43}, "structure": {"cell": {"a": 4.74, "c": 16.645}, "sites": [["Ca", "4c", 0, 0.5, 0], ["Ca", "4e", 0, 0, 0.1752], ["Sb", "4e", 0, 0, 0.3644]], "relaxed_in": "r²SCAN+rVV10", "starting_structure": "a calculated one from the Materials Project"}, "ground_state": {"method": "r²SCAN+rVV10", "program": "our DFT code", "energy_above_hull_meV_per_atom": 0, "magnetic_order": "none"}, "notes_on_the_results": {"notes": ["VASP then ran HSE06 on two of the defect's structures and on the perfect cell, with the atoms held. Those are the states that were stable in r²SCAN or might become so, and the hybrid hasn't tested any other charge. The valence-band top is the perfect cell's highest level, moved by r²SCAN's step from its k-point to the true top, and the gap of 0.4 eV is HSE06's by our DFT code. Spin–orbit coupling is left out, and may narrow that gap by up to a few tenths of an eV.", "A carrier that is widely spread in r²SCAN isn't shown to be localised in the hybrid. In so small a cell its exchange with itself and the size correction then make its level too deep, so that isn't settled. In our tests such acceptors came out 0.15 to 0.35 eV deeper than measured.", "As the Fermi level rises through the gap, the defect's charge goes from 0 to −1. (0/−1) isn't settled, and came out 0.22 eV above the valence-band top and 0.21 eV below the conduction-band bottom. No positive state was found to be stable in the gap.", "Counting from the valence-band top, the study from r²SCAN+rVV10's energies, in the same gap, has (0/−1) not settled.", "At a charge of −1, it has 9 Ca at 3.13 to 3.35 Å, where Sb had 9 Ca at 3.15 to 3.42 Å. At a charge of 0, with one unpaired electron, it has 9 Ca at 3.13 to 3.36 Å, where Sb had 9 Ca at 3.15 to 3.42 Å.", "Not every starting structure settled in the search for a distortion that traps a hole at a charge of −1, so a lower state at a charge of 0 may have been missed.", "The remaining notes are on the crystal's structure and ground state.", "In r²SCAN+rVV10, a gap as narrow as this crystal's is often half the real one, or less."]}, "run_times": {"this_property": ["Our DFT code, r²SCAN single point, 2 runs (6 atoms): 4 s (75 k-points) and 7 s (243 k-points) on 4 vCPUs (AMD EPYC).", "Our DFT code, r²SCAN single point with band energies, 2 runs (6 atoms, 147 k-points): 8 s (bands at 10 k-points) and 9 s (bands at 67 k-points) on 4 vCPUs (AMD EPYC).", "Our DFT code, HSE06 single point with band energies, 2 runs (6 atoms, 72 k-points): 44 s (bands at 2 k-points) and 61 s (bands at 3 k-points) on 16 vCPUs (Intel Xeon).", "Our DFT code, r²SCAN single point with band energies (6 atoms, 147 k-points, bands at 4 k-points): 11 s on 4 vCPUs (Intel Xeon).", "Our DFT code, r²SCAN DFPT permittivity and Born charges with their ground state (6 atoms, 75 k-points): 7.8 min on 4 vCPUs (Intel Xeon).", "Our DFT code, r²SCAN DFPT Γ-point phonons with their ground state (6 atoms, 75 k-points): 21 min on 4 vCPUs (Intel Xeon).", "pydefect, finite-size charge corrections, 8 runs: 2 to 3 s each on 4 vCPUs, summing to 22 s.", "Its runs, timed or not, include those on the perfect crystal, and the semilocal search for the defect's structures."]}}